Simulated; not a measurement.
{"formula": "Na3Ce3GeS8", "space_group": "R-3m", "property": "electric field gradients and quadrupole couplings", "method": {"name": "r²SCAN+rVV10", "program": "dft", "known_error": "In our tests on 74 crystals, none a known magnet or with a U, 83 quadrupole couplings lay typically 10% from the measured ones, but small ones can be far off, and in four salts with nearly degenerate d orbitals Fe's Mössbauer splittings were mostly 1.6 to 3 times too large."}, "notes": ["The gradients are for atoms at rest. Vzz is the tensor's principal value of largest size. A coupling is the size of eQVzz/h, for the isotope's tabulated quadrupole moment Q (Stone, IAEA, INDC(NDS)-0833, 2021). A site's number counts its element's sites in the structure's order.", "Spin–orbit coupling is left out, which can move the gradients at and beside Ce. In our tests it moved some heavy elements' by next to nothing, and Bi's in Bi₂Se₃ by over half.", "The gradients are those of the magnetic state, whose order, uneven filling of the orbitals or slight distortion can give a site a gradient or an asymmetry that the structure's symmetry forbids. Where it makes a site's atoms differ, the largest is given. An NQR line leaves out the hyperfine field of that order, which would split it.", "The remaining notes are on the crystal's structure and ground state.", "r²SCAN leaves the 4f electron of trivalent Ce at the Fermi level, which can make an insulator a metal. A partly filled 4f shell has several states in r²SCAN, and a calculation can end in one that is up to 0.1 eV per atom above the lowest.", "r²SCAN+rVV10 can give a metal moments that are too large, or that the real one lacks, and can choose the wrong order."], "caution": "Some of these results are doubtful; see the notes after them.", "values": {"sites": {"Na": {"Vzz_1e21_V_per_m2": -0.08, "asymmetry": 0.08, "Vzz_axis": "at 64° to its shortest bond (to S)", "isotope": "23Na", "quadrupole_coupling_size_MHz": 0.205, "highest_NQR_line_MHz": 0.103}, "Ce": {"Vzz_1e21_V_per_m2": null}, "Ge": {"Vzz_1e21_V_per_m2": -1.51, "asymmetry": 0.0, "isotope": "73Ge", "quadrupole_coupling_size_MHz": 7.15, "highest_NQR_line_MHz": 1.19}, "S1": {"Vzz_1e21_V_per_m2": 0.02}, "S2": {"Vzz_1e21_V_per_m2": 3.96, "asymmetry": 0.18, "isotope": "33S", "quadrupole_coupling_size_MHz": 6.64, "highest_NQR_line_MHz": 3.34}}}, "structure": {"cell": {"a": 8.084, "c": 19.324}, "sites": [["Na", "9d", 0.5, 0, 0.5], ["Ce", "9e", 0.5, 0, 0], ["Ge", "3a", 0, 0, 0], ["S", "6c", 0, 0, 0.2534], ["S", "18h", 0.1637, 0.8363, 0.0732]], "relaxed_in": "r²SCAN+rVV10", "starting_structure": "a calculated one from the Alexandria database"}, "ground_state": {"method": "r²SCAN+rVV10", "program": "dft", "energy_above_hull_meV_per_atom": 104, "magnetic_order": "ferromagnetic", "kind_of_order_is_decided_in_this_method": false}, "notes_on_the_results": {"notes": ["In 10²¹ V/m², Vzz comes out as +9.21 (asymmetry 0.56) at Ce. That isn't given as a value, since the f shell may be partly filled, and this calculation can't be relied on for which of its orbitals are filled.", "Among the atoms of Na, Vzz lies along 3 different directions.", "At Ge, S1 and S2, a coarser mesh of k-points may change the gradient by up to a quarter, or by 0.04 × 10²¹ V/m² where it is small.", "At S1 the asymmetry comes out as 0.00, and 33S's coupling and highest NQR line as 0.029 and 0.014 MHz. Only Vzz is given as a value, and it shows only that the gradient is near zero, since in a metal so small a one may be mostly the k-mesh's noise.", "The remaining notes are on the crystal's structure and ground state.", "The magnetic order is undecided, since the lowest states are too close to rank with confidence.", "The ground state's Fermi level lies less than 0.1 eV below a gap of about 0.3 eV, with 2 holes between them for every 15 atoms."]}, "run_times": {"this_property": ["r²SCAN+rVV10 single point with electric field gradients, 2 runs (15 atoms, spin-polarised): 3.5 min (7×7×7 k-mesh) and 4.6 min (8×8×8 k-mesh) on 16 vCPUs (Intel Xeon)."]}}